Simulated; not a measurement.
{"formula": "C7H12AgBrN2O7S", "space_group": "P-1", "property": "relaxed structure and formation energy", "method": {"name": "r²SCAN+rVV10", "program": "dft", "known_error": "On molecular and organic crystals with hydrogen in our tests, none with a Hubbard U, it put 14 formation energies 0.1 eV per atom below their measured enthalpies, and made volumes 5% too small, on average. Its competing phases and elements may have used any of our builds. Put on one zero, their energies agreed within 0.13 meV per atom in nine of ten, but about one magnetic run in fifty ended in another state."}, "notes": ["The hull is built from a list of measured and predicted phases of these elements, in the same method. Most of those were relaxed by a learned potential and then loosely by DFT, which in a few left the potential's cell as it was.", "In our tests the cohesive energies of 22 transition metals missed by 0.4 eV per atom on average, and a compound carries its elements' errors in proportion.", "The formation energy leaves out zero-point energy, which matters with so much hydrogen, and in our tests those of compounds rich in N–H bonds lay 0.06 to 0.19 eV per atom below their measured enthalpies.", "The cohesive energy is relative to free atoms, and not to free molecules.", "An organic compound can lie far above the hull and still keep, since its bonds change only over high barriers.", "The groups are judged by their atoms' distances, and leave out bonds to metals.", "A label such as C1 counts that element's sites, in the structure's order.", "Our list of phases has no other structure of this formula, so none was compared.", "r²SCAN+rVV10 puts Cu's and Ag's filled d levels too high, so such a compound's gap is typically 0.6 to 1.1 eV too narrow, and can close."], "structure": {"cell": {"a": 7.501, "b": 9.533, "c": 9.418, "alpha": 94.06, "beta": 105.17, "gamma": 94.17}, "sites": [["Ag", "2i", 0.0704, 0.3703, 0.1957], ["C", "2i", 0.1845, 0.1368, 0.027], ["C", "2i", 0.2383, 0.955, 0.8418], ["C", "2i", 0.2471, 0.9976, 0.9904], ["C", "2i", 0.2987, 0.824, 0.8076], ["C", "2i", 0.3122, 0.9083, 0.0997], ["C", "2i", 0.3637, 0.7361, 0.9176], ["C", "2i", 0.3675, 0.7788, 0.0624], ["O", "2i", 0.1029, 0.7678, 0.5327], ["O", "2i", 0.1292, 0.2131, 0.9228], ["O", "2i", 0.1734, 0.0365, 0.7341], ["O", "2i", 0.1875, 0.173, 0.1596], ["O", "2i", 0.3113, 0.3842, 0.4497], ["O", "2i", 0.3618, 0.6304, 0.6285], ["O", "2i", 0.4196, 0.8754, 0.58], ["N", "2i", 0.0623, 0.45, 0.7463], ["N", "2i", 0.2178, 0.1001, 0.4475], ["H", "2i", 0.1017, 0.3874, 0.8302], ["H", "2i", 0.02, 0.6136, 0.3413], ["H", "2i", 0.0837, 0.094, 0.4536], ["H", "2i", 0.1438, 0.1249, 0.7891], ["H", "2i", 0.1772, 0.484, 0.7157], ["H", "2i", 0.2185, 0.1, 0.3383], ["H", "2i", 0.2895, 0.0209, 0.4976], ["H", "2i", 0.2791, 0.198, 0.4956], ["H", "2i", 0.3208, 0.9416, 0.2137], ["H", "2i", 0.3163, 0.4763, 0.5029], ["H", "2i", 0.4124, 0.6364, 0.8897], ["H", "2i", 0.4258, 0.3822, 0.4189], ["S", "2i", 0.2945, 0.7721, 0.6222], ["Br", "2i", 0.4477, 0.6556, 0.2117]], "relaxed_in": "r²SCAN+rVV10", "before_relaxation": {"source": "a measured one from the Crystallography Open Database", "space_group": "P-1", "cell": {"a": 7.599, "b": 9.487, "c": 9.592, "alpha": 93.83, "beta": 105.8, "gamma": 94.93}, "sites": [["Ag", "2i", 0.093, 0.3699, 0.1947], ["C", "2i", 0.1901, 0.1339, 0.0307], ["C", "2i", 0.2367, 0.9526, 0.8445], ["C", "2i", 0.2488, 0.9953, 0.9907], ["C", "2i", 0.2956, 0.8225, 0.8073], ["C", "2i", 0.317, 0.9041, 0.0967], ["C", "2i", 0.3626, 0.7335, 0.9149], ["C", "2i", 0.3702, 0.7762, 0.0587], ["O", "2i", 0.0924, 0.765, 0.5409], ["O", "2i", 0.135, 0.2134, 0.932], ["O", "2i", 0.1688, 0.0364, 0.7377], ["O", "2i", 0.1945, 0.1664, 0.1618], ["O", "2i", 0.3429, 0.3974, 0.4489], ["O", "2i", 0.3443, 0.6281, 0.6273], ["O", "2i", 0.4025, 0.8718, 0.5805], ["N", "2i", 0.028, 0.4476, 0.745], ["N", "2i", 0.2339, 0.1106, 0.4562], ["H", "2i", 0.0027, 0.3758, 0.794], ["H", "2i", 0.0178, 0.5769, 0.35], ["H", "2i", 0.138, 0.124, 0.484], ["H", "2i", 0.143, 0.11, 0.7736], ["H", "2i", 0.1494, 0.4684, 0.7661], ["H", "2i", 0.206, 0.11, 0.3625], ["H", "2i", 0.272, 0.032, 0.481], ["H", "2i", 0.319, 0.179, 0.493], ["H", "2i", 0.3263, 0.9306, 0.1938], ["H", "2i", 0.3506, 0.4717, 0.5058], ["H", "2i", 0.4016, 0.6471, 0.8913], ["H", "2i", 0.4449, 0.3942, 0.4288], ["S", "2i", 0.2823, 0.7683, 0.6241], ["Br", "2i", 0.4562, 0.6504, 0.2031]]}}, "values": {"formation_energy_eV_per_atom": -0.588, "energy_above_hull_meV_per_atom": 168, "cohesive_energy_eV_per_atom": 4.44, "band_gap_eV": 2.57, "gap_is_direct": true, "least_direct_gap_eV": 2.57, "density_g_per_cm3": 2.35, "volume_Å3_per_atom": 10.41, "magnetic_order": "none", "covalent_groups_of_non_metals_per_formula_unit": {"C7H3BrO6S": 1, "H2O": 1, "NH3": 1, "NH4": 1}, "dimensions_of_bonding": 0, "is_polar": false, "nearest_neighbours_Å": {"O–H": 0.97, "N–H": 1.02, "C–H": 1.08, "C–O": 1.26, "C–C": 1.38, "O–S": 1.46, "C–Br": 1.9, "Ag–N": 2.15}, "neighbours": {"Ag": "1 N at 2.15 Å and 2 O at 2.18 and 2.58 Å [AgNO₂, flat, with angles of 83, 94 and 172°; 1 more O at 3.03 Å]", "C1": "2 O at 1.26 and 1.27 Å (123° apart) and 1 C at 1.49 Å", "C2": "1 O at 1.33 Å and 2 C at 1.40 and 1.41 Å", "C3": "3 C (1 at 1.39, 1 at 1.41 and 1 at 1.49 Å)", "C4": "2 C at 1.39 and 1.40 Å (121° apart) and 1 S at 1.77 Å", "C5 and C6": "1 H at 1.08 Å and 2 C at 1.38 to 1.39 Å (C–C–C 119 to 120°)", "C7": "2 C at 1.38 and 1.39 Å (121° apart) and 1 Br at 1.90 Å", "O1, O6 and O7": "1 S at 1.46 to 1.48 Å", "O2": "1 C at 1.26 Å", "O3": "1 H at 1.03 Å and 1 C at 1.33 Å", "O4": "1 C at 1.27 Å and 1 Ag at 2.18 Å (C–O–Ag 115°)", "O5": "2 H at 0.97 and 0.98 Å (107° apart) and 1 Ag at 2.58 Å", "N1": "3 H at 1.02 Å and 1 Ag at 2.15 Å", "N2": "4 H (1 at 1.02 and 3 at 1.03 Å)", "H1, H6, H7 and H8": "1 N at 1.02 to 1.03 Å, facing 1 O at 1.83 to 1.93 Å (N–H···O 141 to 178°)", "H2, H3 and H5": "1 N at 1.02 Å, facing 1 O at 2.01 to 2.24 Å (N–H···O 136 to 160°)", "H4": "1 O at 1.03 Å, facing 1 O at 1.50 Å (O–H···O 155°)", "H9 and H11": "1 C at 1.08 Å", "H10 and H12": "1 O at 0.97 to 0.98 Å, facing 1 O at 1.77 Å (O–H···O 168 to 176°)", "S": "3 O (2 at 1.46 and 1 at 1.48 Å) and 1 C at 1.77 Å", "Br": "1 C at 1.90 Å"}, "lowest_mixture_of_other_formulas": [{"formula": "NH4HCO3", "space_group": "Pccn", "share_of_atoms": 0.484, "formation_energy_eV_per_atom": -0.965, "structure_is_from": "the Materials Project"}, {"formula": "C", "share_of_atoms": 0.157}, {"formula": "H2O", "space_group": "R-3", "share_of_atoms": 0.121, "formation_energy_eV_per_atom": -1.067, "structure_is_from": "the Materials Project"}, {"formula": "NH4Br", "space_group": "P-43m", "share_of_atoms": 0.097, "formation_energy_eV_per_atom": -0.6, "structure_is_from": "the Materials Project"}, {"formula": "CO2", "space_group": "Pa-3", "share_of_atoms": 0.06, "formation_energy_eV_per_atom": -1.384, "structure_is_from": "the Materials Project"}, {"formula": "AgS2", "space_group": "Pa-3", "share_of_atoms": 0.048, "formation_energy_eV_per_atom": -0.093, "structure_is_by_analogy": true}, {"formula": "AgBr", "space_group": "Fm-3m", "share_of_atoms": 0.032, "formation_energy_eV_per_atom": -0.436, "structure_is_from": "the Materials Project"}], "energy_above_that_mixture_meV_per_atom": 168}, "measured": ["The calculation began from the structure of COD 4327103 (Inorganic Chemistry, 2011, doi:10.1021/ic201589p)."], "notes_on_the_results": {"notes": ["DFT reaches this structure both by itself and after a learned potential has taken the relaxation's first steps. No distortion of lower symmetry was looked for, except any that an order of spins or orbitals brings, so the crystal may be unstable against one.", "The strongest bonds, judged by their lengths, form separate AgC₇O₇NH₈SBr and NH₄ groups, and the shortest contact between those is O–H at 1.77 Å. That joins two of one kind of part, and not parts of different kinds. Between atoms other than H it is O–O at 2.73 Å.", "The formation energy is relative to fcc Ag, graphite, O₂ molecules, N₂ molecules, H₂ molecules, orthorhombic S₈ and solid Br₂.", "No moments survive from a start with parallel spins.", "The band gap is direct, at the zone-boundary point k = (0, 0.5, 0). Here k is in the reciprocal axes of the conventional cell."]}, "run_times": {"relaxation_and_ground_state": ["The learned potential PET-MAD, first guess at the structure, which DFT may not use (62 atoms): 39 s on 4 vCPUs (Intel Xeon).", "r²SCAN+rVV10 single point, 2 runs (62 atoms, 3×3×3 k-mesh, spin-polarised): 22 to 27 s each on 16 vCPUs (AMD EPYC).", "r²SCAN+rVV10 relaxation, 3 runs (62 atoms): from 30 s (72 k-points, 2 steps) to 89 s (3×3×3 k-mesh, 14 steps) on 16 vCPUs, summing to 3.0 min.", "r²SCAN+rVV10 single point with band energies, 2 runs (62 atoms, 3×3×3 k-mesh): 10 s (bands at 7 k-points) and 19 s (bands at 77 k-points) on 16 vCPUs (AMD EPYC).", "Together these used 72 vCPU-minutes."]}}